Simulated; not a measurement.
{"material": "amorphous Zr₀.₆Hf₀.₄O₂ on SiGe", "family": "amorphous insulators on silicon, germanium and other cubic channels", "design": {"channel": "SiGe", "host": "Zr", "guest": "Hf", "share": 0.4, "nitrogen": 0}, "what": "one cell of amorphous Zr₀.₆Hf₀.₄O₂", "formula": "Hf13Zr20O66", "method": "Quenched from the melt with the learned potential PET-MAD, which also gave the vibrations, and relaxed with its cell in r²SCAN (our DFT code). The gap with vibrations is from one snapshot, so its difference from the gap at rest is noisy. A gap is at Γ. It passes over one filled level for every 20 anions, and up to as many empty ones that are spread over fewer than ten atoms. The optical permittivity is from r²SCAN in VASP.", "check_against_measurements": {"summary": "This method failed its check, against internal photoemission from one group on 12 channels and photoemission from seven groups on silicon. Between channels, a change in the insulator's conduction edge over the channel's valence edge was 0.68 eV off (root mean square), where 0.5 was allowed and predicting no change gives 0.70. A change of insulator was 0.69 eV off for electrons, against 0.64, and 0.87 for holes, against 0.92. Without silica, both were about twice as far off as predicting no change. Against internal photoemission, the conduction edges of insulators other than silica lay 0.5 eV too low on silicon, on average, and 0.5 eV too high on germanium. Barriers for holes were 0.7 eV too high on average, and Al₂O₃'s and HfO₂'s on silicon 0.9 to 2.3 eV too high. Nine of the alloy channels weren't compared, SiGe among them. The channel's gap, which the barrier for electrons subtracts, is unchecked, as are the density, the permittivity and the bonds.", "properties": {}}, "caveats": ["By our own rule, a cell is partly crystallised if its cations' strongest Bragg peak is over half a perfect crystal's. Glassy ones have 0.15 to 0.4 of it, and some lie between.", "The hybrid's gaps of these glasses can miss those of real films by about 2 eV either way. Silica's is 9.9 eV against a measured 8.9 (Afanas'ev and Stesmans, 2000)."], "quench_ps": 13.8, "partly_crystallised": false, "density_g_cm3": 6.36, "optical_permittivity_zz": 4.18, "gap_ev": {"r2scan": 4.328, "hse06": 5.402, "dielectric_dependent_pbe0": 6.066, "dielectric_dependent_pbe0_with_vibrations": 5.687}, "cations": {"Hf": {"anions_around": 6.231, "median_bond_angstrom": 2.1}, "Zr": {"anions_around": 6.55, "median_bond_angstrom": 2.137}}, "largest_force_left_ev_angstrom": 0.054, "structure_from_learned_potential": {"lattice_angstrom": [[11.103, 0.0, 0.0], [0.0, 11.103, 0.0], [0.0, 0.0, 11.103]], "sites_fractional": [["Hf", 0.962, 0.095, 0.7679], ["O", 0.0184, 0.4545, 0.2551], ["O", 0.5434, 0.3906, 0.1133], ["O", 0.5599, 0.5098, 0.8925], ["Hf", 0.9604, 0.8514, 0.3235], ["Zr", 0.8246, 0.3556, 0.96], ["Zr", 0.5362, 0.7455, 0.356], ["Zr", 0.1437, 0.2624, 0.5501], ["O", 0.5536, 0.1276, 0.2244], ["O", 0.5288, 0.3997, 0.3467], ["O", 0.4973, 0.7763, 0.8788], ["Zr", 0.0425, 0.7418, 0.6552], ["O", 0.5793, 0.9018, 0.2766], ["O", 0.7875, 0.4411, 0.7928], ["O", 0.9125, 0.7209, 0.2156], ["Zr", 0.9087, 0.4128, 0.6534], ["Zr", 0.2494, 0.8029, 0.4387], ["O", 0.0033, 0.4048, 0.4843], ["Hf", 0.4233, 0.9994, 0.2861], ["O", 0.3772, 0.6043, 0.0151], ["O", 0.2695, 0.8855, 0.8259], ["O", 0.7715, 0.4158, 0.3281], ["O", 0.681, 0.8835, 0.7445], ["O", 0.2963, 0.1753, 0.6135], ["O", 0.0856, 0.3516, 0.7103], ["Hf", 0.1323, 0.5208, 0.3929], ["O", 0.831, 0.2605, 0.1361], ["O", 0.0581, 0.2399, 0.1539], ["Zr", 0.7755, 0.8581, 0.5638], ["Hf", 0.6322, 0.4622, 0.4733], ["Hf", 0.5139, 0.8434, 0.6997], ["O", 0.8008, 0.1826, 0.3895], ["O", 0.1466, 0.6958, 0.3174], ["O", 0.2374, 0.7918, 0.0277], ["Hf", 0.9327, 0.6305, 0.0655], ["Hf", 0.6589, 0.4928, 0.2099], ["O", 0.9342, 0.2161, 0.9163], ["Zr", 0.6065, 0.3618, 0.772], ["O", 0.1741, 0.6442, 0.5383], ["O", 0.5809, 0.2269, 0.6315], ["Hf", 0.1179, 0.4947, 0.8241], ["O", 0.1308, 0.0672, 0.8445], ["O", 0.3977, 0.1722, 0.3857], ["O", 0.623, 0.0509, 0.4821], ["O", 0.7468, 0.7141, 0.96], ["Zr", 0.9202, 0.3034, 0.2975], ["Zr", 0.901, 0.0955, 0.0634], ["O", 0.3941, 0.6658, 0.4454], ["O", 0.3626, 0.808, 0.2638], ["O", 0.4447, 0.3122, 0.8367], ["O", 0.6581, 0.6112, 0.3804], ["O", 0.089, 0.2102, 0.3807], ["Zr", 0.1488, 0.4001, 0.1221], ["O", 0.1819, 0.8721, 0.5947], ["O", 0.2162, 0.4094, 0.9528], ["Zr", 0.7473, 0.169, 0.5598], ["Hf", 0.5799, 0.6588, 0.9859], ["O", 0.8793, 0.2314, 0.6788], ["O", 0.7507, 0.0146, 0.1131], ["O", 0.8357, 0.0176, 0.6267], ["O", 0.9558, 0.7915, 0.4946], ["O", 0.2516, 0.4949, 0.2511], ["O", 0.9822, 0.4718, 0.9532], ["O", 0.2996, 0.5286, 0.7741], ["O", 0.2503, 0.4219, 0.5011], ["O", 0.1388, 0.6848, 0.8208], ["Zr", 0.8291, 0.8318, 0.849], ["O", 0.2937, 0.0663, 0.188], ["Hf", 0.4599, 0.1151, 0.5476], ["Hf", 0.2295, 0.0156, 0.6977], ["O", 0.0805, 0.1048, 0.6223], ["Zr", 0.7192, 0.0371, 0.2834], ["O", 0.0093, 0.8889, 0.7668], ["Zr", 0.3489, 0.5545, 0.5975], ["O", 0.68, 0.2684, 0.9007], ["O", 0.4267, 0.9971, 0.6858], ["O", 0.3835, 0.7187, 0.6825], ["Zr", 0.1249, 0.0826, 0.2425], ["O", 0.5969, 0.7966, 0.5371], ["O", 0.7812, 0.5092, 0.0805], ["Zr", 0.1137, 0.8954, 0.9342], ["O", 0.0662, 0.0008, 0.0764], ["O", 0.7505, 0.3708, 0.565], ["O", 0.9694, 0.7759, 0.9688], ["O", 0.9969, 0.5645, 0.6953], ["O", 0.8515, 0.7441, 0.6878], ["O", 0.8684, 0.0013, 0.9017], ["O", 0.5208, 0.4863, 0.6124], ["Hf", 0.3155, 0.7088, 0.8621], ["O", 0.1131, 0.5952, 0.0889], ["O", 0.7895, 0.8931, 0.3805], ["Zr", 0.4516, 0.2751, 0.2379], ["O", 0.3221, 0.3122, 0.1197], ["O", 0.9319, 0.0325, 0.2561], ["Zr", 0.4047, 0.4111, 0.9713], ["O", 0.57, 0.6526, 0.1718], ["O", 0.1325, 0.9272, 0.3451], ["Zr", 0.2614, 0.6753, 0.1628], ["O", 0.3823, 0.9452, 0.4546]]}, "structure_after_r2scan": {"lattice_angstrom": [[11.121, -0.081, -0.09], [-0.081, 11.034, -0.135], [-0.09, -0.135, 11.069]], "sites_fractional": [["Hf", 0.9695, 0.1017, 0.7686], ["O", 0.0145, 0.4541, 0.2547], ["O", 0.5317, 0.3742, 0.104], ["O", 0.552, 0.507, 0.8952], ["Hf", 0.9664, 0.852, 0.3238], ["Zr", 0.8168, 0.3542, 0.955], ["Zr", 0.5332, 0.7336, 0.365], ["Zr", 0.1488, 0.2687, 0.5551], ["O", 0.5544, 0.106, 0.2079], ["O", 0.5278, 0.3715, 0.3347], ["O", 0.5066, 0.773, 0.8824], ["Zr", 0.0418, 0.7486, 0.6545], ["O", 0.5816, 0.8922, 0.2868], ["O", 0.774, 0.4402, 0.7844], ["O", 0.9089, 0.7232, 0.2121], ["Zr", 0.9057, 0.4192, 0.6524], ["Zr", 0.2494, 0.8046, 0.4446], ["O", 0.0046, 0.4067, 0.4833], ["Hf", 0.4244, 0.9853, 0.2849], ["O", 0.3743, 0.6062, 0.0204], ["O", 0.2782, 0.8956, 0.8349], ["O", 0.7707, 0.4114, 0.316], ["O", 0.6851, 0.8933, 0.7488], ["O", 0.305, 0.1779, 0.6091], ["O", 0.0876, 0.366, 0.71], ["Hf", 0.1295, 0.5223, 0.3943], ["O", 0.8264, 0.2574, 0.1309], ["O", 0.0513, 0.2372, 0.1577], ["Zr", 0.7735, 0.8685, 0.5617], ["Hf", 0.6167, 0.434, 0.4769], ["Hf", 0.5195, 0.8474, 0.7033], ["O", 0.7945, 0.1731, 0.3846], ["O", 0.1399, 0.6985, 0.3198], ["O", 0.2389, 0.7954, 0.0314], ["Hf", 0.9187, 0.6355, 0.0577], ["Hf", 0.6452, 0.4794, 0.2105], ["O", 0.937, 0.2228, 0.9183], ["Zr", 0.593, 0.363, 0.7737], ["O", 0.1717, 0.647, 0.5427], ["O", 0.5833, 0.2495, 0.6057], ["Hf", 0.1124, 0.5091, 0.829], ["O", 0.1374, 0.0745, 0.8492], ["O", 0.421, 0.157, 0.3841], ["O", 0.6343, 0.0323, 0.5209], ["O", 0.7528, 0.7135, 0.9592], ["Zr", 0.9137, 0.3054, 0.2978], ["Zr", 0.9105, 0.0989, 0.0635], ["O", 0.3867, 0.664, 0.4492], ["O", 0.3611, 0.802, 0.2657], ["O", 0.4335, 0.3072, 0.8353], ["O", 0.6362, 0.5861, 0.388], ["O", 0.0994, 0.2129, 0.3847], ["Zr", 0.1405, 0.3987, 0.121], ["O", 0.1876, 0.8796, 0.5994], ["O", 0.2022, 0.4097, 0.9508], ["Zr", 0.7554, 0.1704, 0.559], ["Hf", 0.5875, 0.6549, 0.9913], ["O", 0.8855, 0.2382, 0.6795], ["O", 0.7638, 0.9988, 0.1068], ["O", 0.8492, 0.0227, 0.6286], ["O", 0.9614, 0.7977, 0.4941], ["O", 0.2443, 0.4985, 0.2501], ["O", 0.9658, 0.4793, 0.9432], ["O", 0.2998, 0.5342, 0.7839], ["O", 0.2517, 0.4264, 0.5009], ["O", 0.1441, 0.6971, 0.8198], ["Zr", 0.8319, 0.837, 0.8485], ["O", 0.3046, 0.0834, 0.1937], ["Hf", 0.466, 0.1109, 0.5496], ["Hf", 0.2385, 0.0239, 0.705], ["O", 0.0892, 0.1118, 0.6277], ["Zr", 0.7199, 0.0262, 0.2705], ["O", 0.0135, 0.8956, 0.7681], ["Zr", 0.3466, 0.5585, 0.6052], ["O", 0.6762, 0.2605, 0.8879], ["O", 0.4327, 0.0013, 0.6933], ["O", 0.3832, 0.7253, 0.6864], ["Zr", 0.1302, 0.0867, 0.2474], ["O", 0.5988, 0.7876, 0.5418], ["O", 0.7618, 0.5082, 0.0738], ["Zr", 0.1193, 0.9001, 0.9338], ["O", 0.0758, 0.0065, 0.0771], ["O", 0.765, 0.3711, 0.5435], ["O", 0.9721, 0.7789, 0.9669], ["O", 0.9907, 0.5746, 0.699], ["O", 0.8503, 0.7533, 0.6841], ["O", 0.877, 0.0074, 0.9009], ["O", 0.5149, 0.4856, 0.6153], ["Hf", 0.322, 0.7176, 0.8693], ["O", 0.1033, 0.5952, 0.0833], ["O", 0.7944, 0.8931, 0.378], ["Zr", 0.4436, 0.2495, 0.219], ["O", 0.3086, 0.3139, 0.1151], ["O", 0.9416, 0.0311, 0.2572], ["Zr", 0.3903, 0.4124, 0.9685], ["O", 0.5714, 0.6466, 0.1755], ["O", 0.1428, 0.9308, 0.3444], ["Zr", 0.2524, 0.6742, 0.1622], ["O", 0.3919, 0.9378, 0.4585]]}, "run_times": ["r²SCAN and HSE06 on the channel's crystal in our DFT code (8 atoms): 40 s on 16 vCPUs (AMD EPYC).", "melt, quench and vibrations of the glass with PET-MAD, 6 runs (99 atoms): 1,718 to 1,877 s each on 4 vCPUs (AMD EPYC).", "r²SCAN relaxation of the glass in our DFT code, 6 runs (99 atoms): 141 to 843 s each on 16 vCPUs (AMD EPYC, Intel Xeon).", "levels of the glass in our DFT code, once with HSE06 and twice with dielectric-dependent PBE0, 6 runs (99 atoms): 269 to 452 s each on 16 vCPUs (AMD EPYC).", "melt and quench of the insulator on the channel with PET-MAD, 10 runs (224 atoms): 960 to 1,468 s each on 16 vCPUs (AMD EPYC).", "r²SCAN relaxation of the stack in our DFT code, 10 runs (224 atoms): 193 to 533 s each on 16 vCPUs (AMD EPYC, Intel Xeon)."]}